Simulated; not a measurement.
{"formula": "LiBaLaBr6", "space_group": "P-31c", "property": "band gap", "method": {"name": "HSE06, without phonons or spin–orbit coupling, but for the values that name the coupling", "program": "dft"}, "notes": ["HSE06's band edges were sought on its k-mesh, at points where the ground state's bands lie at or near their edges, and where its own levels pointed to a narrower gap. So a place that symmetry doesn't fix is usually taken from those bands, and is only rough.", "The change that spin–orbit coupling makes to the gap is from HSE06 made self-consistent with it.", "Coordinates of k are in the reciprocal axes of the conventional cell."], "values": {"band_gap_eV": 5.58, "gap_type": "indirect", "valence_top_at": "near k = (0.17, 0.11, 0)", "conduction_bottom_at": "near k = (0.67, −0.33, 0.33)", "least_direct_gap_eV": 5.62, "least_direct_gap_at": "M", "band_gap_with_spin_orbit_eV": 5.44, "valence_top_with_spin_orbit_at": "Γ", "least_direct_gap_with_spin_orbit_eV": 5.53}, "structure": {"cell": {"a": 7.294, "c": 13.772}, "sites": [["Li", "2c", "1/3", "2/3", 0.25], ["Ba", "2b", 0, 0, 0], ["La", "2d", "2/3", "1/3", 0.25], ["Br", "12i", 0.0193, 0.3723, 0.1316]], "relaxed_in": "r²SCAN+rVV10", "starting_structure": "a calculated one from the Alexandria database"}, "ground_state": {"method": "r²SCAN+rVV10", "program": "dft", "energy_above_hull_meV_per_atom": 90, "band_gap_eV": 4.48, "magnetic_order": "none"}, "notes_on_the_results": {"on_the_method": {"known_error": "In our tests on ten ionic halides to which it gave 4 to 6 eV, HSE06 was 1.1 to 2.6 eV narrower than the measured band gap."}}, "run_times": {"this_property": ["HSE06 single point with band energies (18 atoms, 12 k-points, bands at 3 k-points): 32 s on 16 vCPUs (Intel Xeon).", "r²SCAN+SOC single point with band energies (18 atoms, 12 k-points, with a search for the band edges over many further k-points): 27 s on 16 vCPUs (Intel Xeon).", "HSE06+SOC single point with band energies (18 atoms, 12 k-points, bands at 1 k-point): 66 s on 32 vCPUs (Intel Xeon).", "r²SCAN single point, 2 runs (18 atoms): 14 s (32 k-points) and 18 s (75 k-points) on 4 vCPUs (Intel Xeon).", "r²SCAN single point with band energies, 2 runs (18 atoms, 32 k-points): 12 s (bands at 30 k-points) and 14 s (bands at 22 k-points) on 16 vCPUs (Intel Xeon).", "Together these used 60 vCPU-minutes."]}}